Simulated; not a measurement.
{"series": "Knocking atoms off Si₀.₅Ge₀.₅(100)-(2×1), with one H on each dimer atom, then modified (H replaced by F: 1 in the cell, or 0.8 per nm²), along the normal", "what_changes": "the kicked atoms", "about": "These values are gathered from the members' own records, and the series may have further members that aren't given here. A pair of members is compared in the methods that have both. The methods disagree on it if two put it in opposite orders, each by more than any stated margin, and it's otherwise too close to tell if one is within that margin. Signs are counted likewise. A percentage is null where the mean size is within the margin. Agreement between methods doesn't show that they're right.", "quantities": [{"quantity": "the least kick that takes it off, in eV", "methods_and_checks": ["Molecular dynamics in r²SCAN in VASP, on few k-points, with each threshold found to within 3%. Where surfaces are compared, each has one site, chosen for its few bonds to the host, and beside a foreign atom if any is. It needn't be the easiest site. A group's atoms all get the same velocity, and the threshold for a recoil of just one of them could be quite different. A sample was searched again in other functionals. Three thresholds in r²SCAN were checked against electron-beam damage. A threshold's largest part is the energy to free an atom, which was checked by 24 elements' cohesive energies, without zero-point or spin–orbit terms. In r²SCAN those are a mean of 0.36 eV (6%) off, and the differences between elements 0.51 eV (25%), of which 94% have the right sign. The three thresholds meet the marks that were set beforehand, and those differences miss theirs, of 20%. Neither check has a surface of this sort, so it's unchecked."], "members": [{"member": "F from atom 78, with 1 bond to Si", "r²SCAN": 6.65}, {"member": "SiF from atom 70, with 3 bonds to Ge and Si", "note": "After a weaker kick it comes back while moving fast sideways, and might then bounce off.", "r²SCAN": 8.3}]}, {"quantity": "the frozen removal energy, in eV", "methods_and_checks": ["In VASP, on few k-points. The energy to take the kicked atoms far away with every atom frozen, theirs and the slab's, as single points on the r²SCAN structure. The slab and the free atoms are each neutral, and each the lowest that a few starting spins led to. The other methods start from r²SCAN's electronic states, and only rVV10 has long-range dispersion. Nothing relaxes, so it's more than a desorption energy. It can't be measured."], "members": [{"member": "F from atom 78, with 1 bond to Si", "r²SCAN": 5.82, "r²SCAN+rVV10": 5.86, "PBEsol": 6.19, "RPBE": 5.59, "HSE06": 5.72}, {"member": "SiF from atom 70, with 3 bonds to Ge and Si", "r²SCAN": 6.26, "r²SCAN+rVV10": 6.43, "PBEsol": 6.23, "RPBE": 5.48, "HSE06": 6.32}], "agreement": {"margin": 0.1, "all methods": {"on_each_member's_sign": {"agree": 2, "disagree": 0}, "on_each_pair's_order": {"agree": 0, "disagree": 1}}, "r²SCAN+rVV10 against r²SCAN": {"on_each_member's_sign": {"agree": 2, "disagree": 0}, "on_each_pair's_order": {"agree": 1, "disagree": 0}, "mean_difference": 0.105, "mean_absolute_difference_as_percent_of_the_mean_size": 1.7, "mean_absolute_difference_in_changes_between_members_as_percent_of_their_mean_size": 29.5}, "PBEsol against r²SCAN": {"on_each_member's_sign": {"agree": 2, "disagree": 0}, "on_each_pair's_order": {"agree": 0, "disagree": 0, "too_close_to_tell": 1}, "mean_difference": 0.17, "mean_absolute_difference_as_percent_of_the_mean_size": 3.3, "mean_absolute_difference_in_changes_between_members_as_percent_of_their_mean_size": 90.9}, "RPBE against r²SCAN": {"on_each_member's_sign": {"agree": 2, "disagree": 0}, "on_each_pair's_order": {"agree": 0, "disagree": 1}, "mean_difference": -0.505, "mean_absolute_difference_as_percent_of_the_mean_size": 8.4, "mean_absolute_difference_in_changes_between_members_as_percent_of_their_mean_size": 125.0}, "HSE06 against r²SCAN": {"on_each_member's_sign": {"agree": 2, "disagree": 0}, "on_each_pair's_order": {"agree": 1, "disagree": 0}, "mean_difference": -0.02, "mean_absolute_difference_as_percent_of_the_mean_size": 1.3, "mean_absolute_difference_in_changes_between_members_as_percent_of_their_mean_size": 36.4}}}]}